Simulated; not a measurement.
{"formula": "Y2Sc2BiP", "space_group": "I4mm", "property": "electric field gradients and quadrupole couplings", "method": {"name": "r²SCAN", "program": "dft", "known_error": "In our tests on 74 crystals, none a known magnet or with a U, 83 quadrupole couplings lay typically 10% from the measured ones, but small ones can be far off, and in four salts with nearly degenerate d orbitals Fe's Mössbauer splittings were mostly 1.6 to 3 times too large."}, "notes": ["The gradients are for atoms at rest. Vzz is the tensor's principal value of largest size. A coupling is the size of eQVzz/h, for the isotope's tabulated quadrupole moment Q (Stone, IAEA, INDC(NDS)-0833, 2021, and for Bi arXiv:2503.19488). A site's number counts its element's sites in the structure's order. The gradients are calculated with harder PAW data than usual, which can change the gradients at elements other than Bi by about a tenth.", "Spin–orbit coupling is left out, which can move the gradients at and beside Bi. In our tests it moved some heavy elements' by next to nothing, and Bi's in Bi₂Se₃ by over half.", "The gradients are those of the magnetic state, whose order, uneven filling of the orbitals or slight distortion can give a site a gradient or an asymmetry that the structure's symmetry forbids. Where it makes a site's atoms differ, the largest is given. An NQR line leaves out the hyperfine field of that order, which would split it.", "The remaining notes are on the crystal's structure and ground state.", "r²SCAN can give a metal moments that are too large, or that the real one lacks, and can choose the wrong order."], "caution": "Some of these results are doubtful; see the notes after them.", "structure": {"cell": {"a": 4.239, "c": 16.054}, "sites": [["Y", "2a", 0, 0, 0], ["Y", "2a", 0, 0, 0.3622], ["Sc", "4b", 0, 0.5, 0.1605], ["Bi", "2a", 0, 0, 0.8005], ["P", "2a", 0, 0, 0.5454]], "relaxed_in": "r²SCAN", "starting_structure": "a calculated one from the Open Quantum Materials Database"}, "values": {"sites": {"Y1": {"Vzz_1e21_V_per_m2": -4.69, "asymmetry": 0.0}, "Y2": {"Vzz_1e21_V_per_m2": -2.65, "asymmetry": 0.0}, "Sc": {"Vzz_1e21_V_per_m2": -2.57, "asymmetry": 0.01, "isotope": "45Sc", "quadrupole_coupling_size_MHz": 13.7, "highest_NQR_line_MHz": 2.93}, "Bi": {"Vzz_1e21_V_per_m2": 11.4, "asymmetry": 0.0, "Vzz_axis": "along c (towards a neighbouring Y)", "isotope": "209Bi", "quadrupole_coupling_size_MHz": 116, "highest_NQR_line_MHz": 19.4}, "P": {"Vzz_1e21_V_per_m2": -1.01, "asymmetry": 0.0}}}, "ground_state": {"method": "r²SCAN", "program": "dft", "energy_above_hull_meV_per_atom": 79, "magnetic_order": "antiferromagnetic"}, "notes_on_the_results": {"notes": ["By Löwdin's projections, Bi's p orbital along the axis of Vzz holds 1.31 electrons, and the two across it 1.32 each on average. These counts move charge from anions to cations, so they compare only between sites with like neighbours, and to about 0.03 electron. In our tests an imbalance of under 0.2 electron followed the gradient poorly.", "At Y1, Y2, Sc and P, a coarser mesh of k-points may change the gradient by up to a quarter, or by 0.04 × 10²¹ V/m² where it is small."]}, "run_times": {"this_property": ["r²SCAN single point with electric field gradients, 2 runs (12 atoms, spin-polarised, 800 eV cutoff): 4.6 min (288 k-points) and 6.1 min (676 k-points) on 16 vCPUs (Intel Xeon).", "r²SCAN single point (12 atoms, 288 k-points, spin-polarised): 2.1 min on 16 vCPUs (Intel Xeon).", "Together these used 3.4 vCPU-hours."]}}